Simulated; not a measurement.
{"material": "amorphous Nb₀.₆Al₀.₄O₂.₁ on GaN", "family": "amorphous insulators on GaN and silicon carbide", "design": {"channel": "GaN", "host": "Nb", "guest": "Al", "share": 0.4, "nitrogen": 0}, "what": "one periodic stack of amorphous Nb₀.₆Al₀.₄O₂.₁ and GaN(0001), with two interfaces", "formula": "Al14Ga120Nb22H18N120O85", "method": "Quenched from the melt with the learned potential PET-MAD, and partly relaxed in r²SCAN with the channel's inner planes held. The barriers use this stack's line-up, HSE06 edges for the channel, and dielectric-dependent PBE0 edges for the vibrating glass. The channel is two mirrored halves, whose backs are capped with hydrogen and face each other across a gap.", "check_against_measurements": {"summary": "Barriers for holes were compared with 18 photoemission values from three groups, mostly of simple oxides on GaN. A change of insulator within one group's values was 0.63 eV off, against 1.03 eV for predicting no change, but among the metal oxides alone it was hardly better than predicting no change. Barriers for electrons failed the same check (1.6 eV off, no better than no change), and oxynitrides, the interface's own dipole and the other properties are unchecked.", "properties": {"barrier for holes": {"bar": "missed, with an error in a change of 0.63 eV, where 0.5 was allowed and predicting no change gives 1.03", "least_change_taken_as_resolved": "0.65 eV"}}, "failed": {"barrier for electrons": "an error in a change of 1.63 eV, against a bar of 0.50 and 1.60 for predicting no change"}}, "known_limit": "Against 12 measured cases on GaN and SiC, ten of this method's conduction edges were within about 0.8 eV, as often high as low. MgO's was about 3 eV too low, and that of an oxide of Al and Ti 1.5 eV too high. So a change in the barrier for electrons between insulators was no better than predicting none.", "caveats": ["By our own rule, a cell is partly crystallised if its cations' strongest Bragg peak is over half a perfect crystal's. Glassy ones have 0.15 to 0.4 of it, and some lie between.", "The hybrid's gaps of these glasses can miss those of real films by about 2 eV either way. Silica's is 9.9 eV against a measured 8.9 (Afanas'ev and Stesmans, 2000), and MgO's barriers on GaN are 2.3 eV for holes and 0.1 for electrons, against a measured 1.2 and 2.8 (Supardan and colleagues, 2019)."], "quench_ps": 13.8, "partly_crystallised": false, "strongest_bragg_peak_of_the_cations": 0.197, "barriers_ev": {"electrons": 1.356, "holes": 1.122}, "r2scan_gap_at_one_k_point_ev": 2.14, "largest_force_left_ev_angstrom": 0.247, "structure_from_learned_potential": {"lattice_angstrom": [[9.567, 5.524, 0.0], [-9.567, 5.524, 0.0], [0.0, 0.0, 48.134]], "sites_fractional": [["Ga", 0.0084, 0.5063, 0.5844], ["Ga", 0.1699, 0.8347, 0.5845], ["Ga", 0.0012, 0.0082, 0.5807], ["Ga", 0.1762, 0.3416, 0.5817], ["Ga", 0.3368, 0.6706, 0.5828], ["Ga", 0.3305, 0.1611, 0.5838], ["Ga", 0.5032, 0.5071, 0.5818], ["Ga", 0.6725, 0.838, 0.5819], ["Ga", 0.5023, 0.004, 0.5836], ["Ga", 0.6677, 0.3398, 0.5834], ["Ga", 0.8342, 0.6693, 0.583], ["Ga", 0.8361, 0.1719, 0.5822], ["N", 0.1705, 0.6711, 0.5691], ["N", 0.3357, 0.0001, 0.5697], ["N", 0.1713, 0.1717, 0.5687], ["N", 0.3384, 0.5061, 0.568], ["N", 0.5049, 0.8392, 0.5704], ["N", 0.4978, 0.3336, 0.571], ["N", 0.6708, 0.6706, 0.5685], ["N", 0.8347, 0.0072, 0.5681], ["N", 0.6677, 0.1726, 0.5697], ["N", 0.8375, 0.5031, 0.5708], ["N", 0.0023, 0.8374, 0.5709], ["N", 0.0054, 0.3377, 0.5703], ["Ga", 0.1672, 0.6673, 0.5292], ["Ga", 0.3335, 0.9997, 0.5293], ["Ga", 0.1679, 0.1676, 0.5287], ["Ga", 0.3339, 0.5009, 0.5284], ["Ga", 0.5004, 0.8341, 0.5294], ["Ga", 0.4992, 0.3327, 0.5296], ["Ga", 0.6673, 0.6672, 0.5285], ["Ga", 0.8333, 0.0011, 0.5282], ["Ga", 0.6663, 0.1672, 0.5292], ["Ga", 0.8342, 0.5002, 0.5296], ["Ga", 0.0008, 0.8335, 0.5295], ["Ga", 0.0009, 0.3342, 0.5294], ["N", 0.0, 0.5, 0.5157], ["N", 0.1667, 0.8333, 0.5157], ["N", 0.0, 0.0, 0.5157], ["N", 0.1667, 0.3333, 0.5157], ["N", 0.3333, 0.6667, 0.5157], ["N", 0.3333, 0.1667, 0.5157], ["N", 0.5, 0.5, 0.5157], ["N", 0.6667, 0.8333, 0.5157], ["N", 0.5, 0.0, 0.5157], ["N", 0.6667, 0.3333, 0.5157], ["N", 0.8333, 0.6667, 0.5157], ["N", 0.8333, 0.1667, 0.5157], ["Ga", 0.0, 0.5, 0.475], ["Ga", 0.1667, 0.8333, 0.475], ["Ga", 0.0, 0.0, 0.475], ["Ga", 0.1667, 0.3333, 0.475], ["Ga", 0.3333, 0.6667, 0.475], ["Ga", 0.3333, 0.1667, 0.475], ["Ga", 0.5, 0.5, 0.475], ["Ga", 0.6667, 0.8333, 0.475], ["Ga", 0.5, 0.0, 0.475], ["Ga", 0.6667, 0.3333, 0.475], ["Ga", 0.8333, 0.6667, 0.475], ["Ga", 0.8333, 0.1667, 0.475], ["N", 0.1667, 0.6667, 0.4617], ["N", 0.3333, 1.0, 0.4617], ["N", 0.1667, 0.1667, 0.4617], ["N", 0.3333, 0.5, 0.4617], ["N", 0.5, 0.8333, 0.4617], ["N", 0.5, 0.3333, 0.4617], ["N", 0.6667, 0.6667, 0.4617], ["N", 0.8333, 1.0, 0.4617], ["N", 0.6667, 0.1667, 0.4617], ["N", 0.8333, 0.5, 0.4617], ["N", 0.0, 0.8333, 0.4617], ["N", 1.0, 0.3333, 0.4617], ["Ga", 0.1667, 0.6667, 0.421], ["Ga", 0.3333, 1.0, 0.421], ["Ga", 0.1667, 0.1667, 0.421], ["Ga", 0.3333, 0.5, 0.421], ["Ga", 0.5, 0.8333, 0.421], ["Ga", 0.5, 0.3333, 0.421], ["Ga", 0.6667, 0.6667, 0.421], ["Ga", 0.8333, 1.0, 0.421], ["Ga", 0.6667, 0.1667, 0.421], ["Ga", 0.8333, 0.5, 0.421], ["Ga", 0.0, 0.8333, 0.421], ["Ga", 1.0, 0.3333, 0.421], ["N", 0.0, 0.5, 0.4077], ["N", 0.1667, 0.8333, 0.4077], ["N", 0.0, 0.0, 0.4077], ["N", 0.1667, 0.3333, 0.4077], ["N", 0.3333, 0.6667, 0.4077], ["N", 0.3333, 0.1667, 0.4077], ["N", 0.5, 0.5, 0.4077], ["N", 0.6667, 0.8333, 0.4077], ["N", 0.5, 0.0, 0.4077], ["N", 0.6667, 0.3333, 0.4077], ["N", 0.8333, 0.6667, 0.4077], ["N", 0.8333, 0.1667, 0.4077], ["Ga", 0.0, 0.5, 0.3671], ["Ga", 0.1667, 0.8333, 0.3671], ["Ga", 0.0, 0.0, 0.3671], ["Ga", 0.1667, 0.3333, 0.3671], ["Ga", 0.3333, 0.6667, 0.3671], ["Ga", 0.3333, 0.1667, 0.3671], ["Ga", 0.5, 0.5, 0.3671], ["Ga", 0.6667, 0.8333, 0.3671], ["Ga", 0.5, 0.0, 0.3671], ["Ga", 0.6667, 0.3333, 0.3671], ["Ga", 0.8333, 0.6667, 0.3671], ["Ga", 0.8333, 0.1667, 0.3671], ["N", 0.1667, 0.6667, 0.3538], ["N", 0.3333, 1.0, 0.3538], ["N", 0.1667, 0.1667, 0.3538], ["N", 0.3333, 0.5, 0.3538], ["N", 0.5, 0.8333, 0.3538], ["N", 0.5, 0.3333, 0.3538], ["N", 0.6667, 0.6667, 0.3538], ["N", 0.8333, 1.0, 0.3538], ["N", 0.6667, 0.1667, 0.3538], ["N", 0.8333, 0.5, 0.3538], ["N", 0.0, 0.8333, 0.3538], ["N", 1.0, 0.3333, 0.3538], ["H", 0.3333, 1.0, 0.3326], ["H", 0.1667, 0.1667, 0.3326], ["H", 0.3333, 0.5, 0.3326], ["H", 0.5, 0.8333, 0.3326], ["H", 0.6667, 0.6667, 0.3326], ["H", 0.6667, 0.1667, 0.3326], ["H", 0.8333, 0.5, 0.3326], ["H", 0.0, 0.8333, 0.3326], ["H", 1.0, 0.3333, 0.3326], ["Ga", 0.9971, 0.4968, 0.0012], ["Ga", 0.169, 0.8305, 0.0022], ["Ga", 0.0063, 0.0021, 0.9978], ["Ga", 0.169, 0.337, 0.0], ["Ga", 0.3306, 0.6696, 0.0002], ["Ga", 0.3357, 0.1666, 0.9998], ["Ga", 0.4986, 0.5043, 0.0], ["Ga", 0.6688, 0.8403, 0.9995], ["Ga", 0.4999, 0.0015, 0.9987], ["Ga", 0.6654, 0.3328, 0.9997], ["Ga", 0.8346, 0.6682, 0.0072], ["Ga", 0.8343, 0.1676, 0.9996], ["N", 0.1625, 0.6619, 0.0143], ["N", 0.335, 0.0002, 0.0142], ["N", 0.1704, 0.1706, 0.0126], ["N", 0.3337, 0.5045, 0.0139], ["N", 0.4989, 0.8346, 0.0129], ["N", 0.4999, 0.3377, 0.0126], ["N", 0.6678, 0.6713, 0.0126], ["N", 0.8401, 0.0025, 0.0126], ["N", 0.6667, 0.1667, 0.0135], ["N", 0.83, 0.4992, 0.0143], ["N", 0.0021, 0.8339, 0.0141], ["N", 0.001, 0.3319, 0.0135], ["Ga", 0.1665, 0.6658, 0.0545], ["Ga", 0.3348, 0.0008, 0.0542], ["Ga", 0.1674, 0.1673, 0.0533], ["Ga", 0.3328, 0.5005, 0.054], ["Ga", 0.4996, 0.834, 0.0535], ["Ga", 0.4998, 0.3336, 0.0535], ["Ga", 0.665, 0.6674, 0.0544], ["Ga", 0.8351, 0.0009, 0.0532], ["Ga", 0.6665, 0.166, 0.0536], ["Ga", 0.8327, 0.498, 0.055], ["Ga", 0.002, 0.8356, 0.0548], ["Ga", 0.0002, 0.3323, 0.0539], ["N", 0.0, 0.5, 0.0673], ["N", 0.1667, 0.8333, 0.0673], ["N", 0.0, 0.0, 0.0673], ["N", 0.1667, 0.3333, 0.0673], ["N", 0.3333, 0.6667, 0.0673], ["N", 0.3333, 0.1667, 0.0673], ["N", 0.5, 0.5, 0.0673], ["N", 0.6667, 0.8333, 0.0673], ["N", 0.5, 0.0, 0.0673], ["N", 0.6667, 0.3333, 0.0673], ["N", 0.8333, 0.6667, 0.0673], ["N", 0.8333, 0.1667, 0.0673], ["Ga", 0.0, 0.5, 0.1079], ["Ga", 0.1667, 0.8333, 0.1079], ["Ga", 0.0, 0.0, 0.1079], ["Ga", 0.1667, 0.3333, 0.1079], ["Ga", 0.3333, 0.6667, 0.1079], ["Ga", 0.3333, 0.1667, 0.1079], ["Ga", 0.5, 0.5, 0.1079], ["Ga", 0.6667, 0.8333, 0.1079], ["Ga", 0.5, 0.0, 0.1079], ["Ga", 0.6667, 0.3333, 0.1079], ["Ga", 0.8333, 0.6667, 0.1079], ["Ga", 0.8333, 0.1667, 0.1079], ["N", 0.1667, 0.6667, 0.1212], ["N", 0.3333, 1.0, 0.1212], ["N", 0.1667, 0.1667, 0.1212], ["N", 0.3333, 0.5, 0.1212], ["N", 0.5, 0.8333, 0.1212], ["N", 0.5, 0.3333, 0.1212], ["N", 0.6667, 0.6667, 0.1212], ["N", 0.8333, 1.0, 0.1212], ["N", 0.6667, 0.1667, 0.1212], ["N", 0.8333, 0.5, 0.1212], ["N", 0.0, 0.8333, 0.1212], ["N", 1.0, 0.3333, 0.1212], ["Ga", 0.1667, 0.6667, 0.1619], ["Ga", 0.3333, 1.0, 0.1619], ["Ga", 0.1667, 0.1667, 0.1619], ["Ga", 0.3333, 0.5, 0.1619], ["Ga", 0.5, 0.8333, 0.1619], ["Ga", 0.5, 0.3333, 0.1619], ["Ga", 0.6667, 0.6667, 0.1619], ["Ga", 0.8333, 1.0, 0.1619], ["Ga", 0.6667, 0.1667, 0.1619], ["Ga", 0.8333, 0.5, 0.1619], ["Ga", 0.0, 0.8333, 0.1619], ["Ga", 1.0, 0.3333, 0.1619], ["N", 0.0, 0.5, 0.1752], ["N", 0.1667, 0.8333, 0.1752], ["N", 0.0, 0.0, 0.1752], ["N", 0.1667, 0.3333, 0.1752], ["N", 0.3333, 0.6667, 0.1752], ["N", 0.3333, 0.1667, 0.1752], ["N", 0.5, 0.5, 0.1752], ["N", 0.6667, 0.8333, 0.1752], ["N", 0.5, 0.0, 0.1752], ["N", 0.6667, 0.3333, 0.1752], ["N", 0.8333, 0.6667, 0.1752], ["N", 0.8333, 0.1667, 0.1752], ["Ga", 0.0, 0.5, 0.2158], ["Ga", 0.1667, 0.8333, 0.2158], ["Ga", 0.0, 0.0, 0.2158], ["Ga", 0.1667, 0.3333, 0.2158], ["Ga", 0.3333, 0.6667, 0.2158], ["Ga", 0.3333, 0.1667, 0.2158], ["Ga", 0.5, 0.5, 0.2158], ["Ga", 0.6667, 0.8333, 0.2158], ["Ga", 0.5, 0.0, 0.2158], ["Ga", 0.6667, 0.3333, 0.2158], ["Ga", 0.8333, 0.6667, 0.2158], ["Ga", 0.8333, 0.1667, 0.2158], ["N", 0.1667, 0.6667, 0.2291], ["N", 0.3333, 1.0, 0.2291], ["N", 0.1667, 0.1667, 0.2291], ["N", 0.3333, 0.5, 0.2291], ["N", 0.5, 0.8333, 0.2291], ["N", 0.5, 0.3333, 0.2291], ["N", 0.6667, 0.6667, 0.2291], ["N", 0.8333, 1.0, 0.2291], ["N", 0.6667, 0.1667, 0.2291], ["N", 0.8333, 0.5, 0.2291], ["N", 0.0, 0.8333, 0.2291], ["N", 1.0, 0.3333, 0.2291], ["H", 0.3333, 1.0, 0.2503], ["H", 0.1667, 0.1667, 0.2503], ["H", 0.3333, 0.5, 0.2503], ["H", 0.5, 0.8333, 0.2503], ["H", 0.6667, 0.6667, 0.2503], ["H", 0.6667, 0.1667, 0.2503], ["H", 0.8333, 0.5, 0.2503], ["H", 0.0, 0.8333, 0.2503], ["H", 1.0, 0.3333, 0.2503], ["Nb", 0.6675, 0.5568, 0.6485], ["O", 0.4529, 0.4431, 0.6653], ["O", 0.553, 0.8858, 0.9101], ["O", 0.7145, 0.7214, 0.6659], ["Nb", 0.0378, 0.3968, 0.8502], ["O", 0.0315, 0.246, 0.8671], ["O", 0.0679, 0.3968, 0.7556], ["O", 0.3088, 0.6707, 0.9614], ["O", 0.8222, 0.292, 0.852], ["O", 0.4869, 0.546, 0.7546], ["O", 0.3545, 0.4251, 0.9103], ["Al", 0.1636, 0.1738, 0.6321], ["O", 0.8318, 0.1275, 0.7468], ["O", 0.8393, 0.7193, 0.804], ["Nb", 0.6722, 0.8413, 0.8845], ["O", 0.9984, 0.7935, 0.8973], ["Al", 0.9, 0.5615, 0.6976], ["O", 0.7085, 0.1828, 0.6763], ["Nb", 0.6694, 0.1902, 0.639], ["O", 0.8203, 0.1723, 0.9613], ["O", 0.1022, 0.1958, 0.7632], ["O", 0.854, 0.4139, 0.718], ["O", 0.4, 0.2733, 0.7737], ["Al", 0.1171, 0.3044, 0.7327], ["O", 0.2246, 0.3444, 0.6195], ["Al", 0.5154, 0.1775, 0.9432], ["O", 0.5179, 0.0377, 0.6225], ["O", 0.3916, 0.1456, 0.6691], ["O", 0.137, 0.1578, 0.9082], ["O", 0.3482, 0.1364, 0.9621], ["Nb", 0.1757, 0.6368, 0.6488], ["O", 0.2954, 0.6128, 0.7874], ["Al", 0.1906, 0.9865, 0.9494], ["O", 0.6196, 0.1589, 0.7327], ["O", 0.048, 0.9905, 0.9623], ["Nb", 0.4647, 0.6157, 0.7876], ["O", 0.2235, 0.1517, 0.8113], ["O", 0.0433, 0.525, 0.6215], ["O", 0.0497, 0.3792, 0.8108], ["Nb", 0.8299, 0.5586, 0.7892], ["O", 0.8144, 0.194, 0.6202], ["O", 0.2045, 0.9484, 0.6975], ["O", 0.2492, 0.5308, 0.6638], ["Nb", 0.6713, 0.0091, 0.9371], ["O", 0.5093, 0.2029, 0.8256], ["O", 0.2719, 0.1073, 0.6209], ["Nb", 0.9286, 0.1952, 0.7783], ["O", 0.655, 0.3184, 0.9621], ["O", 0.4661, 0.4826, 0.8113], ["O", 0.7527, 0.5015, 0.6743], ["Nb", 0.8607, 0.8853, 0.644], ["O", 0.0736, 0.6338, 0.922], ["Al", 0.3376, 0.6773, 0.8754], ["O", 0.6819, 0.7149, 0.9031], ["O", 0.6701, 0.8825, 0.9628], ["Nb", 0.1688, 0.8912, 0.8758], ["O", 0.3007, 0.8342, 0.6649], ["Nb", 0.8947, 0.5987, 0.8877], ["O", 0.2234, 0.5307, 0.8562], ["Al", 0.2195, 0.1395, 0.7738], ["O", 0.7856, 0.8701, 0.8479], ["O", 0.6063, 0.791, 0.7975], ["O", 0.9912, 0.9993, 0.7142], ["O", 0.9486, 0.4636, 0.9648], ["Nb", 0.3374, 0.5158, 0.9415], ["O", 0.7874, 0.2424, 0.7908], ["Nb", 0.7763, 0.2242, 0.7155], ["O", 0.1915, 0.8224, 0.6218], ["O", 0.8105, 0.6626, 0.6217], ["O", 0.9646, 0.3136, 0.9163], ["O", 0.6603, 0.346, 0.6235], ["Nb", 0.0727, 0.8969, 0.7239], ["O", 0.8656, 0.0175, 0.6671], ["Al", 0.5217, 0.4024, 0.7505], ["O", 0.1657, 0.184, 0.6684], ["O", 0.1948, 0.3753, 0.9618], ["O", 0.0125, 0.5915, 0.7836], ["O", 0.8183, 0.0269, 0.9067], ["O", 0.9998, 0.0505, 0.618], ["O", 0.5068, 0.7475, 0.8633], ["O", 0.3187, 0.6404, 0.912], ["Al", 0.9881, 0.1772, 0.9017], ["O", 0.9459, 0.7051, 0.7202], ["Al", 0.7199, 0.9278, 0.8192], ["O", 0.0398, 0.8951, 0.6545], ["Al", 0.1144, 0.5131, 0.7832], ["O", 0.2572, 0.3041, 0.7164], ["O", 0.6617, 0.1754, 0.9225], ["Nb", 0.6933, 0.2181, 0.8242], ["O", 0.4891, 0.5469, 0.9629], ["Nb", 0.3999, 0.2869, 0.8206], ["O", 0.1881, 0.8331, 0.9645], ["O", 0.2709, 0.7948, 0.8795], ["Al", 0.3523, 0.5069, 0.6376], ["Al", 0.8717, 0.7725, 0.8387], ["O", 0.3386, 0.6461, 0.6199], ["O", 0.7917, 0.46, 0.9136], ["Nb", 0.2415, 0.9564, 0.6549], ["Nb", 0.2434, 0.7571, 0.9301], ["O", 0.7921, 0.6228, 0.8607], ["O", 0.6959, 0.4829, 0.7617], ["O", 0.9903, 0.2473, 0.7059], ["O", 0.0431, 0.6056, 0.6759], ["O", 0.383, 0.3349, 0.8574], ["O", 0.163, 0.978, 0.7579], ["O", 0.4491, 0.2308, 0.9139], ["O", 0.8747, 0.0454, 0.8015], ["O", 0.5107, 0.0164, 0.9596], ["O", 0.2464, 0.9348, 0.9188], ["O", 0.0532, 0.8441, 0.8447], ["Nb", 0.8394, 0.3434, 0.9368], ["Nb", 0.3213, 0.2502, 0.8937], ["O", 0.5089, 0.3424, 0.7162], ["O", 0.648, 0.0313, 0.8296], ["O", 0.7255, 0.8627, 0.6183], ["O", 0.9976, 0.5414, 0.867], ["Nb", 0.3739, 0.2869, 0.6893], ["Al", 0.0106, 0.1213, 0.6884], ["O", 0.5138, 0.5341, 0.6198], ["O", 0.2743, 0.0782, 0.8706], ["O", 0.7525, 0.4327, 0.8167]]}, "structure_after_r2scan": {"lattice_angstrom": [[9.567, 5.524, 0.0], [-9.567, 5.524, 0.0], [0.0, 0.0, 48.134]], "sites_fractional": [["Ga", 0.0066, 0.5046, 0.5841], ["Ga", 0.168, 0.8324, 0.5844], ["Ga", 0.9987, 0.0056, 0.5806], ["Ga", 0.1742, 0.3391, 0.5816], ["Ga", 0.3349, 0.6684, 0.583], ["Ga", 0.328, 0.1587, 0.584], ["Ga", 0.5013, 0.5048, 0.5818], ["Ga", 0.6706, 0.8361, 0.5818], ["Ga", 0.5013, 0.0027, 0.5835], ["Ga", 0.6663, 0.3379, 0.5833], ["Ga", 0.8321, 0.6673, 0.5832], ["Ga", 0.8351, 0.1705, 0.5822], ["N", 0.1694, 0.6695, 0.5691], ["N", 0.3342, 0.9984, 0.5699], ["N", 0.1693, 0.1693, 0.5687], ["N", 0.3367, 0.5042, 0.5681], ["N", 0.503, 0.8373, 0.5705], ["N", 0.496, 0.3314, 0.571], ["N", 0.669, 0.6687, 0.5685], ["N", 0.833, 0.0056, 0.568], ["N", 0.667, 0.1713, 0.5696], ["N", 0.8361, 0.5018, 0.5707], ["N", 0.0004, 0.8354, 0.5709], ["N", 0.0042, 0.3362, 0.5702], ["Ga", 0.1672, 0.6672, 0.5292], ["Ga", 0.3333, 0.9995, 0.5294], ["Ga", 0.1677, 0.1675, 0.5287], ["Ga", 0.3338, 0.5009, 0.5285], ["Ga", 0.5001, 0.8339, 0.5295], ["Ga", 0.4989, 0.3325, 0.5297], ["Ga", 0.6672, 0.667, 0.5286], ["Ga", 0.8331, 0.001, 0.5283], ["Ga", 0.6663, 0.1671, 0.5292], ["Ga", 0.8341, 0.5002, 0.5296], ["Ga", 0.0004, 0.8331, 0.5296], ["Ga", 0.0007, 0.334, 0.5294], ["N", 0.0, 0.5, 0.5157], ["N", 0.1667, 0.8333, 0.5157], ["N", 0.0, 0.0, 0.5157], ["N", 0.1667, 0.3333, 0.5157], ["N", 0.3333, 0.6667, 0.5157], ["N", 0.3333, 0.1667, 0.5157], ["N", 0.5, 0.5, 0.5157], ["N", 0.6667, 0.8333, 0.5157], ["N", 0.5, 0.0, 0.5157], ["N", 0.6667, 0.3333, 0.5157], ["N", 0.8333, 0.6667, 0.5157], ["N", 0.8333, 0.1667, 0.5157], ["Ga", 0.0, 0.5, 0.475], ["Ga", 0.1667, 0.8333, 0.475], ["Ga", 0.0, 0.0, 0.475], ["Ga", 0.1667, 0.3333, 0.475], ["Ga", 0.3333, 0.6667, 0.475], ["Ga", 0.3333, 0.1667, 0.475], ["Ga", 0.5, 0.5, 0.475], ["Ga", 0.6667, 0.8333, 0.475], ["Ga", 0.5, 0.0, 0.475], ["Ga", 0.6667, 0.3333, 0.475], ["Ga", 0.8333, 0.6667, 0.475], ["Ga", 0.8333, 0.1667, 0.475], ["N", 0.1667, 0.6667, 0.4617], ["N", 0.3333, 1.0, 0.4617], ["N", 0.1667, 0.1667, 0.4617], ["N", 0.3333, 0.5, 0.4617], ["N", 0.5, 0.8333, 0.4617], ["N", 0.5, 0.3333, 0.4617], ["N", 0.6667, 0.6667, 0.4617], ["N", 0.8333, 1.0, 0.4617], ["N", 0.6667, 0.1667, 0.4617], ["N", 0.8333, 0.5, 0.4617], ["N", 0.0, 0.8333, 0.4617], ["N", 1.0, 0.3333, 0.4617], ["Ga", 0.1667, 0.6667, 0.421], ["Ga", 0.3333, 1.0, 0.421], ["Ga", 0.1667, 0.1667, 0.421], ["Ga", 0.3333, 0.5, 0.421], ["Ga", 0.5, 0.8333, 0.421], ["Ga", 0.5, 0.3333, 0.421], ["Ga", 0.6667, 0.6667, 0.421], ["Ga", 0.8333, 1.0, 0.421], ["Ga", 0.6667, 0.1667, 0.421], ["Ga", 0.8333, 0.5, 0.421], ["Ga", 0.0, 0.8333, 0.421], ["Ga", 1.0, 0.3333, 0.421], ["N", 0.0, 0.5, 0.4077], ["N", 0.1667, 0.8333, 0.4077], ["N", 0.0, 0.0, 0.4077], ["N", 0.1667, 0.3333, 0.4077], ["N", 0.3333, 0.6667, 0.4077], ["N", 0.3333, 0.1667, 0.4077], ["N", 0.5, 0.5, 0.4077], ["N", 0.6667, 0.8333, 0.4077], ["N", 0.5, 0.0, 0.4077], ["N", 0.6667, 0.3333, 0.4077], ["N", 0.8333, 0.6667, 0.4077], ["N", 0.8333, 0.1667, 0.4077], ["Ga", 0.0, 0.5, 0.3671], ["Ga", 0.1667, 0.8333, 0.3671], ["Ga", 0.0, 0.0, 0.3671], ["Ga", 0.1667, 0.3333, 0.3671], ["Ga", 0.3333, 0.6667, 0.3671], ["Ga", 0.3333, 0.1667, 0.3671], ["Ga", 0.5, 0.5, 0.3671], ["Ga", 0.6667, 0.8333, 0.3671], ["Ga", 0.5, 0.0, 0.3671], ["Ga", 0.6667, 0.3333, 0.3671], ["Ga", 0.8333, 0.6667, 0.3671], ["Ga", 0.8333, 0.1667, 0.3671], ["N", 0.1667, 0.6667, 0.3538], ["N", 0.3333, 1.0, 0.3538], ["N", 0.1667, 0.1667, 0.3538], ["N", 0.3333, 0.5, 0.3538], ["N", 0.5, 0.8333, 0.3538], ["N", 0.5, 0.3333, 0.3538], ["N", 0.6667, 0.6667, 0.3538], ["N", 0.8333, 1.0, 0.3538], ["N", 0.6667, 0.1667, 0.3538], ["N", 0.8333, 0.5, 0.3538], ["N", 0.0, 0.8333, 0.3538], ["N", 1.0, 0.3333, 0.3538], ["H", 0.3333, 1.0, 0.3326], ["H", 0.1667, 0.1667, 0.3326], ["H", 0.3333, 0.5, 0.3326], ["H", 0.5, 0.8333, 0.3326], ["H", 0.6667, 0.6667, 0.3326], ["H", 0.6667, 0.1667, 0.3326], ["H", 0.8333, 0.5, 0.3326], ["H", 0.0, 0.8333, 0.3326], ["H", 1.0, 0.3333, 0.3326], ["Ga", 0.9954, 0.4932, 0.0011], ["Ga", 0.1681, 0.827, 0.002], ["Ga", 0.0052, 0.9984, 0.9975], ["Ga", 0.1677, 0.3335, 0.9998], ["Ga", 0.3296, 0.666, 0.9997], ["Ga", 0.3339, 0.1627, 0.9993], ["Ga", 0.4974, 0.5012, 0.9999], ["Ga", 0.6668, 0.8368, 0.9997], ["Ga", 0.4983, 0.9981, 0.9988], ["Ga", 0.6634, 0.3287, 0.9995], ["Ga", 0.8337, 0.6659, 0.0069], ["Ga", 0.8323, 0.164, 0.9995], ["N", 0.1616, 0.6583, 0.0141], ["N", 0.3338, 0.9973, 0.0141], ["N", 0.1693, 0.1672, 0.0124], ["N", 0.3325, 0.5015, 0.0137], ["N", 0.4973, 0.8316, 0.0129], ["N", 0.4982, 0.3341, 0.0124], ["N", 0.6664, 0.6684, 0.0127], ["N", 0.8389, 0.9993, 0.0124], ["N", 0.6655, 0.1636, 0.0136], ["N", 0.8284, 0.4963, 0.0139], ["N", 0.0016, 0.831, 0.014], ["N", 0.9996, 0.3285, 0.0134], ["Ga", 0.1664, 0.6654, 0.0543], ["Ga", 0.3347, 0.0005, 0.054], ["Ga", 0.1673, 0.167, 0.0532], ["Ga", 0.3325, 0.5002, 0.0538], ["Ga", 0.4991, 0.8336, 0.0535], ["Ga", 0.4994, 0.3331, 0.0533], ["Ga", 0.6648, 0.6671, 0.0544], ["Ga", 0.835, 0.0007, 0.0531], ["Ga", 0.6663, 0.1655, 0.0536], ["Ga", 0.8325, 0.4978, 0.0548], ["Ga", 0.0019, 0.8353, 0.0547], ["Ga", 0.0001, 0.3318, 0.0538], ["N", 0.0, 0.5, 0.0673], ["N", 0.1667, 0.8333, 0.0673], ["N", 0.0, 0.0, 0.0673], ["N", 0.1667, 0.3333, 0.0673], ["N", 0.3333, 0.6667, 0.0673], ["N", 0.3333, 0.1667, 0.0673], ["N", 0.5, 0.5, 0.0673], ["N", 0.6667, 0.8333, 0.0673], ["N", 0.5, 0.0, 0.0673], ["N", 0.6667, 0.3333, 0.0673], ["N", 0.8333, 0.6667, 0.0673], ["N", 0.8333, 0.1667, 0.0673], ["Ga", 0.0, 0.5, 0.1079], ["Ga", 0.1667, 0.8333, 0.1079], ["Ga", 0.0, 0.0, 0.1079], ["Ga", 0.1667, 0.3333, 0.1079], ["Ga", 0.3333, 0.6667, 0.1079], ["Ga", 0.3333, 0.1667, 0.1079], ["Ga", 0.5, 0.5, 0.1079], ["Ga", 0.6667, 0.8333, 0.1079], ["Ga", 0.5, 0.0, 0.1079], ["Ga", 0.6667, 0.3333, 0.1079], ["Ga", 0.8333, 0.6667, 0.1079], ["Ga", 0.8333, 0.1667, 0.1079], ["N", 0.1667, 0.6667, 0.1212], ["N", 0.3333, 1.0, 0.1212], ["N", 0.1667, 0.1667, 0.1212], ["N", 0.3333, 0.5, 0.1212], ["N", 0.5, 0.8333, 0.1212], ["N", 0.5, 0.3333, 0.1212], ["N", 0.6667, 0.6667, 0.1212], ["N", 0.8333, 1.0, 0.1212], ["N", 0.6667, 0.1667, 0.1212], ["N", 0.8333, 0.5, 0.1212], ["N", 0.0, 0.8333, 0.1212], ["N", 1.0, 0.3333, 0.1212], ["Ga", 0.1667, 0.6667, 0.1619], ["Ga", 0.3333, 1.0, 0.1619], ["Ga", 0.1667, 0.1667, 0.1619], ["Ga", 0.3333, 0.5, 0.1619], ["Ga", 0.5, 0.8333, 0.1619], ["Ga", 0.5, 0.3333, 0.1619], ["Ga", 0.6667, 0.6667, 0.1619], ["Ga", 0.8333, 1.0, 0.1619], ["Ga", 0.6667, 0.1667, 0.1619], ["Ga", 0.8333, 0.5, 0.1619], ["Ga", 0.0, 0.8333, 0.1619], ["Ga", 1.0, 0.3333, 0.1619], ["N", 0.0, 0.5, 0.1752], ["N", 0.1667, 0.8333, 0.1752], ["N", 0.0, 0.0, 0.1752], ["N", 0.1667, 0.3333, 0.1752], ["N", 0.3333, 0.6667, 0.1752], ["N", 0.3333, 0.1667, 0.1752], ["N", 0.5, 0.5, 0.1752], ["N", 0.6667, 0.8333, 0.1752], ["N", 0.5, 0.0, 0.1752], ["N", 0.6667, 0.3333, 0.1752], ["N", 0.8333, 0.6667, 0.1752], ["N", 0.8333, 0.1667, 0.1752], ["Ga", 0.0, 0.5, 0.2158], ["Ga", 0.1667, 0.8333, 0.2158], ["Ga", 0.0, 0.0, 0.2158], ["Ga", 0.1667, 0.3333, 0.2158], ["Ga", 0.3333, 0.6667, 0.2158], ["Ga", 0.3333, 0.1667, 0.2158], ["Ga", 0.5, 0.5, 0.2158], ["Ga", 0.6667, 0.8333, 0.2158], ["Ga", 0.5, 0.0, 0.2158], ["Ga", 0.6667, 0.3333, 0.2158], ["Ga", 0.8333, 0.6667, 0.2158], ["Ga", 0.8333, 0.1667, 0.2158], ["N", 0.1667, 0.6667, 0.2291], ["N", 0.3333, 1.0, 0.2291], ["N", 0.1667, 0.1667, 0.2291], ["N", 0.3333, 0.5, 0.2291], ["N", 0.5, 0.8333, 0.2291], ["N", 0.5, 0.3333, 0.2291], ["N", 0.6667, 0.6667, 0.2291], ["N", 0.8333, 1.0, 0.2291], ["N", 0.6667, 0.1667, 0.2291], ["N", 0.8333, 0.5, 0.2291], ["N", 0.0, 0.8333, 0.2291], ["N", 1.0, 0.3333, 0.2291], ["H", 0.3333, 1.0, 0.2503], ["H", 0.1667, 0.1667, 0.2503], ["H", 0.3333, 0.5, 0.2503], ["H", 0.5, 0.8333, 0.2503], ["H", 0.6667, 0.6667, 0.2503], ["H", 0.6667, 0.1667, 0.2503], ["H", 0.8333, 0.5, 0.2503], ["H", 0.0, 0.8333, 0.2503], ["H", 1.0, 0.3333, 0.2503], ["Nb", 0.6618, 0.5523, 0.6484], ["O", 0.4417, 0.4389, 0.6652], ["O", 0.5389, 0.8713, 0.9107], ["O", 0.7097, 0.7169, 0.6659], ["Nb", 0.0124, 0.3727, 0.8506], ["O", 0.9933, 0.2137, 0.8659], ["O", 0.0461, 0.3793, 0.7568], ["O", 0.3078, 0.6602, 0.9611], ["O", 0.7999, 0.2924, 0.8504], ["O", 0.4574, 0.5305, 0.7553], ["O", 0.3562, 0.4138, 0.9102], ["Al", 0.1576, 0.1685, 0.6322], ["O", 0.8166, 0.1157, 0.7473], ["O", 0.807, 0.6865, 0.8058], ["Nb", 0.6541, 0.8232, 0.8842], ["O", 0.9842, 0.7773, 0.8973], ["Al", 0.8925, 0.5548, 0.6972], ["O", 0.7014, 0.1764, 0.6764], ["Nb", 0.6688, 0.1875, 0.6389], ["O", 0.8136, 0.1606, 0.9614], ["O", 0.0898, 0.1841, 0.765], ["O", 0.8496, 0.4075, 0.7175], ["O", 0.3963, 0.2628, 0.773], ["Al", 0.1028, 0.2909, 0.7343], ["O", 0.2205, 0.3392, 0.6194], ["Al", 0.5108, 0.1662, 0.9428], ["O", 0.5176, 0.0358, 0.6222], ["O", 0.3793, 0.1413, 0.6696], ["O", 0.1308, 0.1557, 0.9068], ["O", 0.3441, 0.1275, 0.9617], ["Nb", 0.1695, 0.6311, 0.6487], ["O", 0.2653, 0.594, 0.7896], ["Al", 0.1869, 0.9759, 0.949], ["O", 0.6118, 0.1595, 0.7326], ["O", 0.0446, 0.981, 0.962], ["Nb", 0.4362, 0.5974, 0.7888], ["O", 0.2295, 0.1466, 0.8115], ["O", 0.0389, 0.5198, 0.6212], ["O", 0.0249, 0.3511, 0.8114], ["Nb", 0.7828, 0.5214, 0.7909], ["O", 0.8143, 0.1914, 0.6203], ["O", 0.1954, 0.9381, 0.6973], ["O", 0.24, 0.5231, 0.6636], ["Nb", 0.6632, 0.9945, 0.9369], ["O", 0.4707, 0.1398, 0.8273], ["O", 0.2664, 0.1022, 0.6209], ["Nb", 0.9089, 0.175, 0.7793], ["O", 0.6498, 0.3068, 0.9621], ["O", 0.4383, 0.466, 0.8117], ["O", 0.7447, 0.494, 0.6742], ["Nb", 0.8546, 0.8818, 0.6443], ["O", 0.0648, 0.6226, 0.9228], ["Al", 0.3159, 0.6499, 0.8754], ["O", 0.669, 0.7011, 0.9033], ["O", 0.6642, 0.8696, 0.9627], ["Nb", 0.1545, 0.8708, 0.8756], ["O", 0.2976, 0.8302, 0.6645], ["Nb", 0.883, 0.582, 0.8883], ["O", 0.2004, 0.5001, 0.8571], ["Al", 0.2131, 0.1321, 0.7742], ["O", 0.7705, 0.8458, 0.8485], ["O", 0.5824, 0.7713, 0.7987], ["O", 0.9833, 0.9904, 0.7138], ["O", 0.9445, 0.4519, 0.965], ["Nb", 0.3342, 0.5022, 0.9411], ["O", 0.7592, 0.2131, 0.7929], ["Nb", 0.7671, 0.2174, 0.7154], ["O", 0.1828, 0.8154, 0.6219], ["O", 0.8046, 0.6565, 0.6217], ["O", 0.9557, 0.2998, 0.9157], ["O", 0.6578, 0.3414, 0.6231], ["Nb", 0.0651, 0.8891, 0.7241], ["O", 0.8587, 0.0138, 0.6672], ["Al", 0.5048, 0.3981, 0.7494], ["O", 0.1562, 0.1813, 0.6684], ["O", 0.1912, 0.3631, 0.9615], ["O", 0.9623, 0.5435, 0.7891], ["O", 0.8061, 0.0105, 0.9073], ["O", 0.9945, 0.0455, 0.6179], ["O", 0.4869, 0.722, 0.8641], ["O", 0.3022, 0.6176, 0.9119], ["Al", 0.9752, 0.1611, 0.9013], ["O", 0.9389, 0.6982, 0.7199], ["Al", 0.7068, 0.9032, 0.8196], ["O", 0.0327, 0.8906, 0.6541], ["Al", 0.0852, 0.4895, 0.7851], ["O", 0.2423, 0.2891, 0.7178], ["O", 0.6557, 0.162, 0.9223], ["Nb", 0.6617, 0.1803, 0.8259], ["O", 0.4869, 0.5361, 0.9626], ["Nb", 0.4114, 0.2736, 0.8192], ["O", 0.1876, 0.8258, 0.9644], ["O", 0.26, 0.7757, 0.88], ["Al", 0.3465, 0.501, 0.6378], ["Al", 0.853, 0.7459, 0.8398], ["O", 0.3346, 0.6417, 0.6201], ["O", 0.783, 0.4441, 0.9146], ["Nb", 0.2339, 0.9491, 0.6551], ["Nb", 0.2366, 0.7437, 0.9297], ["O", 0.7743, 0.5948, 0.8611], ["O", 0.6826, 0.4868, 0.759], ["O", 0.98, 0.2378, 0.7069], ["O", 0.0358, 0.6022, 0.6752], ["O", 0.3931, 0.3159, 0.8569], ["O", 0.1559, 0.971, 0.758], ["O", 0.4406, 0.2111, 0.9128], ["O", 0.8564, 0.0193, 0.8007], ["O", 0.5057, 0.0071, 0.9599], ["O", 0.2335, 0.9187, 0.9181], ["O", 0.035, 0.8163, 0.8448], ["Nb", 0.8334, 0.3302, 0.9373], ["Nb", 0.3176, 0.2383, 0.8926], ["O", 0.4998, 0.3416, 0.7153], ["O", 0.6437, 0.0068, 0.8344], ["O", 0.7208, 0.858, 0.6183], ["O", 0.9876, 0.5274, 0.868], ["Nb", 0.3611, 0.2818, 0.6892], ["Al", 0.0026, 0.1154, 0.6889], ["O", 0.5092, 0.5286, 0.6197], ["O", 0.2476, 0.0571, 0.8711], ["O", 0.654, 0.3786, 0.8135]]}, "definitions": "The barrier for holes is the channel's valence edge less the insulator's, and that for electrons is the insulator's conduction edge less the channel's. By our own rule, the glass's valence edge passes over one filled level for every 20 anions, which in oxides usually puts it 0.2 to 0.7 eV under the highest, and with nitrogen can put it further. Its conduction edge passes over up to as many empty levels that are spread over fewer than ten atoms.", "run_times": ["r²SCAN and HSE06 on the channel's crystal (4 atoms): 11 s on 16 vCPUs (Intel Xeon).", "melt, quench and vibrations of the glass with PET-MAD, 6 runs (105 atoms): 887 to 981 s each on 4 vCPUs (Intel Xeon).", "r²SCAN relaxation of the glass in the DFT code, 6 runs (105 atoms): 125 to 718 s each on 16 vCPUs (AMD EPYC, Intel Xeon).", "levels of the glass in the DFT code, once with HSE06 and twice with dielectric-dependent PBE0, 6 runs (105 atoms): 216 to 379 s each on 16 vCPUs (AMD EPYC).", "melt and quench of the insulator on the channel with PET-MAD, 10 runs (289 atoms): 670 to 1,972 s each on 16 vCPUs (AMD EPYC, Intel Xeon).", "r²SCAN relaxation of the stack in the DFT code, 10 runs (379 atoms): 391 to 1,226 s each on 16 vCPUs (AMD EPYC, Intel Xeon)."]}